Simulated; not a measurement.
{"formula": "Ca6PbO8", "space_group": "Fm-3m", "property": "electric field gradients and quadrupole couplings", "method": {"name": "r²SCAN", "program": "dft", "known_error": "In our tests on 74 crystals, 83 quadrupole couplings of various elements lay typically 10% from the measured ones, and within 25% four times in five, though small ones can be far off."}, "notes": ["The gradients are for atoms at rest. Vzz is the tensor's principal value of largest size. A coupling is the size of eQVzz/h, for the isotope's tabulated quadrupole moment Q (Stone, IAEA, INDC(NDS)-0833, 2021). A site's number counts its element's sites in the structure's order.", "Spin–orbit coupling is left out, which can move the gradients at and beside Pb. In our tests it moved some heavy elements' by next to nothing, and Bi's in Bi₂Se₃ by over half.", "The remaining notes are on the crystal's structure and ground state.", "The gap in r²SCAN is typically 20 to 30% too narrow, by our tests."], "structure": {"cell": {"a": 9.59}, "sites": [["Ca", "24d", 0, 0.25, 0.25], ["Pb", "4a", 0, 0, 0], ["O", "8c", 0.25, 0.25, 0.25], ["O", "24e", 0.2293, 0, 0]], "relaxed_in": "r²SCAN", "starting_structure": "a calculated one from the Alexandria database"}, "values": {"sites": {"Ca": {"Vzz_1e21_V_per_m2": 1.63, "asymmetry": 0.59, "isotope": "43Ca", "quadrupole_coupling_size_MHz": 1.6, "highest_NQR_line_MHz": 0.331}, "Pb": {"Vzz_1e21_V_per_m2": 0.0}, "O1": {"Vzz_1e21_V_per_m2": 0.0}, "O2": {"Vzz_1e21_V_per_m2": 6.66, "asymmetry": 0.0, "Vzz_axis": "along ⟨100⟩ (towards a neighbouring Pb)", "isotope": "17O", "quadrupole_coupling_size_MHz": 4.12, "highest_NQR_line_MHz": 1.24}}}, "ground_state": {"method": "r²SCAN", "program": "dft", "energy_above_hull_meV_per_atom": 25, "magnetic_order": "none"}, "notes_on_the_results": {"notes": ["By Löwdin's projections, O2's p orbital along the axis of Vzz holds 1.57 electrons, and the two across it 1.74 each on average. These counts move charge from anions to cations, so they compare only between sites with like neighbours, and to about 0.03 electron. In our tests an imbalance of under 0.2 electron followed the gradient poorly."]}, "run_times": {"this_property": ["r²SCAN single point with electric field gradients (15 atoms, 6×6×6 k-mesh): 7 s on 4 vCPUs (Intel Xeon).", "r²SCAN single point (15 atoms, 6×6×6 k-mesh): 9 s on 4 vCPUs (Intel Xeon).", "Together these used 64 vCPU-seconds."]}}